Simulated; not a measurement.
{"material": "WSi₂ on GaN(000-1)", "family": "contacts to nitride semiconductors", "design": {"semiconductor": "GaN", "face": "(000-1)", "contact": "WSi2"}, "name": "WSi₂ on GaN(000-1)", "semiconductor": "GaN", "semiconductor_face": "(000-1)", "contact": "WSi2", "contact_structure": "MoSi₂ type", "contact_space_group": "I4/mmm", "spin": "none, so any magnetic order is left out", "terminating_element": null, "segregated_element": null, "method": "Periodic cells of alternating semiconductor and contact, each with two interfaces and its own orientation of the contact, which takes the strain. The learned potential PET-MAD chose each cell's endings and arrangement. Our DFT code then relaxed all but the semiconductor's middle in r²SCAN (PAW, 480 eV). A barrier joins r²SCAN's Fermi level to the bulk's HSE06 band edges through the electrostatic potential in that middle, with spin–orbit coupling in the valence edge. It is the named face's, and the interface energy is the mean of that face's and the opposite one's. The interface energy is against the bulk semiconductor and the strained contact, whose strain energy is the learned potential's, at the chemical potentials given, which are in the middle of any range that is left free, and against the pure element for any added atoms. That with no reservoir has each cell at the potentials that favour it least, of those that the two crystals allow. A relaxation has settled once its forces are under 0.12 eV/Å and the next step promises under 0.03 eV, or once they are under 0.35 eV/Å and two steps have gained under 0.03 eV.", "check_against_measurements": {"summary": "This method failed its comparison with measurements on such contacts. Against published electron barriers of 13 contacts on GaN and AlN, it was 1.16 eV off (root mean square), though studies of n-type and p-type layers differ by more than that among themselves. Within one study, the difference between two contacts was 1.00 eV off, which is worse than the 0.42 eV of predicting none. AlGaN₂, BN, most compounds and interface energies are unchecked. That comparison came before the search was made to favour stoichiometric faces, and a rerun of most of its cases was still worse than predicting none. The calculated gaps of GaN and AlN are 3.15 and 5.61 eV, against a measured 3.43 (Liu et al., MRS Proceedings) and 6.02 (Physical Review B 82, 075208, 2010). So these values are this method's, and aren't known to be a real contact's.", "properties": {}}, "notes": ["with one cell, the barrier is that of the arrangement found, and another search could give a different one", "on this polar face the barrier is rough, as the potential's slope in the semiconductor's middle is followed in a straight line to the face", "every interface is clean and at 0 K; the search lets the outer 3 to 4 Å of each crystal mix, which for a reactive metal can take up most or all of the contact, as that may be only 11 Å thick", "the search is short and can miss the lowest arrangement, and the barriers have no image lowering or band bending", "the k-mesh is shifted to leave out the zone's centre, so states at a band's very edge aren't sampled; a negative barrier means that the Fermi level lies in the band, and its size is rough", "VASP supplied the band edges' small steps from the k-mesh to the true extrema, and the spin–orbit shift", "in choosing the cells, any more or less N than a stoichiometric face has was priced at whichever end of the semiconductor's range of chemical potentials favours it least", "the search could add or remove outer atoms, so the element that meets the contact needn't be the one that usually ends this face"], "caution": "Some of these results are doubtful; see the notes after them.", "electron_barrier_eV": -0.19, "hole_barrier_eV": 3.34, "hse06_band_gap_eV": 3.15, "interface_energy_J_per_m2": 2.25, "interface_energy_with_no_reservoir_J_per_m2": 2.38, "values_are": "means over the cells", "cells_without_a_result": 0, "barrier_standard_error_eV": 0.27, "barrier_standard_error_is": "from the 0.27 eV by which such a contact's cells usually scatter", "chemical_potentials_against_the_elements_eV": {"Ga": -0.65, "N": -0.65, "W": -0.47, "Si": -0.23}, "cells": [{"contact_face": "(101)", "contact_strains_percent": [6.2, -2.1], "area_angstrom2": 70.4, "formula": "Ga72N72Si45W20", "electron_barrier_eV": -0.19, "hole_barrier_eV": 3.34, "interface_energy_J_per_m2": 2.25, "rough_electron_barrier_at_the_opposite_face_eV": 1.2, "k_mesh": [4, 2, 1], "largest_force_eV_per_angstrom": 0.1, "relaxation_settled": true, "thickest_mixed_layer_angstrom": 0.0, "contact_atoms": 65, "contact_atoms_over_3.6_angstrom_from_the_semiconductors": 45, "structure_from_the_learned_potential": {"lattice_angstrom": [[6.377, 0.0, 0.0], [0.0, 11.045, 0.0], [2.826, -1.286, 36.729]], "species": ["Si", "Si", "Si", "Si", "Si", "Si", "Si", "Si", "Si", "Si", "W", "W", "W", "W", "W", "Si", "Si", "Si", "Si", "Si", "Si", "Ga", "Ga", "Ga", "Ga", "Ga", "Ga", "Ga", "N", "N", "N", "N", "N", "N", "N", "N", "Ga", "Ga", "Ga", "Ga", "Ga", "Ga", "Ga", "Ga", "N", "N", "Ga", "N", "N", "N", "N", "N", "N", "Ga", "Ga", "Ga", "Ga", "Ga", "Ga", "Ga", "Ga", "N", "N", "N", "N", "N", "N", "N", "N", "Ga", "Ga", "Ga", "Ga", "Ga", "Ga", "Ga", "Ga", "N", "N", "N", "N", "N", "N", "N", "N", "Ga", "Ga", "Ga", "Ga", "Ga", "Ga", "Ga", "Ga", "N", "N", "N", "N", "N", "N", "N", "N", "Ga", "Ga", "Ga", "Ga", "Ga", "Ga", "Ga", "Ga", "N", "N", "N", "N", "N", "N", "N", "N", "Ga", "Ga", "Ga", "Ga", "Ga", "Ga", "Ga", "Ga", "N", "N", "N", "N", "N", "N", "N", "N", "Ga", "Ga", "Ga", "Ga", "Ga", "Ga", "Ga", "Ga", "N", "N", "N", "N", "N", "N", "N", "N", "Ga", "Ga", "Ga", "Ga", "Ga", "Ga", "Ga", "Ga", "N", "N", "N", "N", "N", "N", "N", "N", "Si", "Si", "Si", "Si", "Si", "Si", "Si", "Si", "Si", "W", "W", "W", "W", "W", "Si", "Si", "Si", "Si", "Si", "Si", "Si", "Si", "Si", "Si", "W", "W", "W", "W", "W", "Si", "Si", "Si", "Si", "Si", "Si", "Si", "Si", "Si", "Si", "W", "W", "W", "W", "W"], "cartesian_positions_angstrom": [[2.816, 5.598, -15.728], [1.573, 1.137, -15.743], [5.388, 3.361, -15.724], [0.249, 7.815, -15.707], [4.086, 9.976, -15.703], [0.453, 5.305, -14.808], [3.021, 3.03, -14.742], [5.553, 0.803, -14.745], [4.276, 7.452, -14.732], [1.668, 9.69, -14.752], [0.686, 2.733, -13.797], [4.473, 4.941, -13.806], [3.164, 0.482, -13.812], [1.887, 7.214, -13.829], [5.681, 9.348, -13.796], [2.106, 4.798, -12.987], [5.977, 6.895, -12.903], [3.326, 9.134, -12.982], [4.622, 2.404, -12.96], [0.819, 0.312, -12.949], [6.08, 4.094, -12.059], [3.169, 0.005, -10.906], [1.571, 2.675, -10.878], [1.727, 8.245, -10.835], [4.858, 8.338, -10.779], [3.231, 5.465, -10.737], [0.022, 10.971, -10.685], [4.602, 2.597, -10.563], [6.285, 3.735, -10.227], [3.246, 9.238, -10.104], [1.607, 0.921, -10.058], [0.109, 9.134, -10.073], [4.709, 6.509, -9.994], [3.084, 3.64, -10.035], [4.785, 0.792, -10.023], [1.722, 6.477, -9.974], [0.042, 5.858, -10.519], [3.208, 9.22, -8.128], [1.6, 0.915, -8.11], [3.14, 3.672, -8.077], [0.041, 9.177, -8.105], [4.783, 0.861, -8.074], [4.749, 6.47, -8.044], [1.641, 6.464, -8.035], [6.377, 5.533, -7.5], [4.764, 2.745, -7.514], [6.349, 3.691, -8.091], [0.018, 11.022, -7.47], [4.798, 8.305, -7.46], [3.177, -0.004, -7.454], [1.547, 2.759, -7.481], [1.632, 8.293, -7.445], [3.196, 5.497, -7.428], [0.0, 5.525, -5.509], [1.607, 8.292, -5.493], [0.007, -0.007, -5.509], [1.579, 2.757, -5.504], [3.192, 5.514, -5.477], [4.789, 8.296, -5.501], [3.186, -0.002, -5.5], [4.777, 2.754, -5.518], [4.787, 6.447, -4.879], [6.384, 9.202, -4.871], [4.786, 0.919, -4.884], [6.365, 3.683, -4.887], [1.592, 6.442, -4.878], [3.196, 9.207, -4.866], [1.592, 0.922, -4.876], [3.182, 3.667, -4.882], [4.783, 6.443, -2.917], [6.377, 9.204, -2.917], [4.783, 0.92, -2.917], [6.377, 3.682, -2.917], [1.594, 6.443, -2.917], [3.188, 9.204, -2.917], [1.594, 0.92, -2.917], [3.188, 3.682, -2.917], [0.0, 5.522, -2.277], [1.594, 8.284, -2.277], [0.0, 0.0, -2.277], [1.594, 2.761, -2.277], [3.188, 5.522, -2.277], [4.783, 8.284, -2.277], [3.188, 0.0, -2.277], [4.783, 2.761, -2.277], [0.0, 5.522, -0.32], [1.594, 8.284, -0.32], [0.0, 0.0, -0.32], [1.594, 2.761, -0.32], [3.188, 5.522, -0.32], [4.783, 8.284, -0.32], [3.188, 0.0, -0.32], [4.783, 2.761, -0.32], [4.783, 6.443, 0.32], [6.377, 9.204, 0.32], [4.783, 0.92, 0.32], [6.377, 3.682, 0.32], [1.594, 6.443, 0.32], [3.188, 9.204, 0.32], [1.594, 0.92, 0.32], [3.188, 3.682, 0.32], [4.783, 6.443, 2.277], [6.377, 9.204, 2.277], [4.783, 0.92, 2.277], [6.377, 3.682, 2.277], [1.594, 6.443, 2.277], [3.188, 9.204, 2.277], [1.594, 0.92, 2.277], [3.188, 3.682, 2.277], [0.0, 5.522, 2.917], [1.594, 8.284, 2.917], [0.0, 0.0, 2.917], [1.594, 2.761, 2.917], [3.188, 5.522, 2.917], [4.783, 8.284, 2.917], [3.188, 0.0, 2.917], [4.783, 2.761, 2.917], [0.005, 5.534, 4.87], [1.589, 8.273, 4.862], [-0.002, -0.002, 4.854], [1.605, 2.773, 4.848], [3.191, 5.54, 4.862], [4.776, 8.273, 4.856], [3.184, -0.008, 4.842], [4.789, 2.774, 4.852], [4.784, 6.443, 5.564], [6.365, 9.19, 5.509], [4.769, 0.925, 5.477], [6.39, 3.69, 5.511], [1.6, 6.441, 5.568], [3.184, 9.193, 5.518], [1.6, 0.929, 5.485], [3.195, 3.704, 5.51], [4.746, 0.92, 7.391], [1.617, 0.933, 7.404], [3.208, 3.734, 7.432], [6.341, 9.179, 7.435], [0.037, 3.699, 7.436], [3.172, 9.181, 7.447], [4.78, 6.443, 7.514], [1.604, 6.442, 7.522], [6.37, 0.011, 7.953], [4.798, 2.777, 8.023], [1.645, 2.78, 8.09], [3.173, 11.01, 8.093], [1.562, 8.302, 8.146], [0.002, 5.514, 8.181], [4.75, 8.28, 8.202], [3.202, 5.529, 8.249], [6.338, 0.044, 9.822], [4.815, 2.777, 9.913], [1.74, 2.787, 10.014], [3.148, 10.945, 10.034], [1.511, 8.363, 10.072], [0.014, 5.495, 10.123], [4.71, 8.284, 10.171], [3.249, 5.552, 10.24], [4.719, 0.902, 10.472], [1.584, 0.928, 10.548], [0.084, 3.591, 10.679], [6.264, 9.342, 10.676], [1.576, 6.521, 10.736], [3.334, 3.672, 10.855], [4.88, 6.462, 10.937], [3.081, 9.146, 10.931], [4.893, 1.055, 12.223], [1.168, 0.817, 12.262], [6.334, 2.986, 12.353], [6.254, 9.932, 12.39], [1.392, 6.768, 12.474], [3.684, 3.256, 12.664], [5.191, 6.491, 12.804], [2.933, 9.013, 12.882], [1.573, 4.599, 13.479], [0.607, 8.488, 14.158], [1.826, 2.184, 14.167], [4.399, 10.716, 14.152], [3.089, 6.461, 14.248], [5.58, 4.296, 14.249], [1.993, 10.548, 14.945], [5.805, 1.694, 15.015], [4.588, 8.315, 15.052], [3.28, 3.969, 15.23], [0.684, 6.142, 15.245], [2.224, 8.051, 16.08], [4.713, 5.87, 16.146], [3.494, 1.34, 15.984], [6.059, 10.199, 16.016], [0.884, 3.604, 16.144], [4.923, 3.298, 17.105], [1.107, 1.1, 17.044], [6.201, 7.742, 17.108], [2.356, 5.532, 17.143], [3.658, 9.934, 17.089], [-0.013, 5.221, 18.092], [2.564, 2.992, 18.06], [1.287, 9.658, 18.029], [3.822, 7.454, 18.071], [5.118, 0.796, 18.016], [1.449, 7.113, 19.043], [4.005, 4.887, 19.042], [2.754, 0.46, 19.002], [5.296, 9.312, 19.021], [0.195, 2.655, 19.027], [4.2, 2.37, 20.011], [0.386, 0.174, 20.003], [5.458, 6.8, 20.002], [1.633, 4.585, 20.022], [2.912, 9.01, 20.007]]}, "structure_relaxed_in_r2scan": {"lattice_angstrom": [[6.377, 0.0, 0.0], [0.0, 11.045, 0.0], [3.028, -1.483, 36.734]], "species": ["Si", "Si", "Si", "Si", "Si", "Si", "Si", "Si", "Si", "Si", "W", "W", "W", "W", "W", "Si", "Si", "Si", "Si", "Si", "Si", "Ga", "Ga", "Ga", "Ga", "Ga", "Ga", "Ga", "N", "N", "N", "N", "N", "N", "N", "N", "Ga", "Ga", "Ga", "Ga", "Ga", "Ga", "Ga", "Ga", "N", "N", "Ga", "N", "N", "N", "N", "N", "N", "Ga", "Ga", "Ga", "Ga", "Ga", "Ga", "Ga", "Ga", "N", "N", "N", "N", "N", "N", "N", "N", "Ga", "Ga", "Ga", "Ga", "Ga", "Ga", "Ga", "Ga", "N", "N", "N", "N", "N", "N", "N", "N", "Ga", "Ga", "Ga", "Ga", "Ga", "Ga", "Ga", "Ga", "N", "N", "N", "N", "N", "N", "N", "N", "Ga", "Ga", "Ga", "Ga", "Ga", "Ga", "Ga", "Ga", "N", "N", "N", "N", "N", "N", "N", "N", "Ga", "Ga", "Ga", "Ga", "Ga", "Ga", "Ga", "Ga", "N", "N", "N", "N", "N", "N", "N", "N", "Ga", "Ga", "Ga", "Ga", "Ga", "Ga", "Ga", "Ga", "N", "N", "N", "N", "N", "N", "N", "N", "Ga", "Ga", "Ga", "Ga", "Ga", "Ga", "Ga", "Ga", "N", "N", "N", "N", "N", "N", "N", "N", "Si", "Si", "Si", "Si", "Si", "Si", "Si", "Si", "Si", "W", "W", "W", "W", "W", "Si", "Si", "Si", "Si", "Si", "Si", "Si", "Si", "Si", "Si", "W", "W", "W", "W", "W", "Si", "Si", "Si", "Si", "Si", "Si", "Si", "Si", "Si", "Si", "W", "W", "W", "W", "W"], "cartesian_positions_angstrom": [[2.638, 5.778, -15.722], [1.403, 1.334, -15.776], [5.212, 3.56, -15.739], [0.072, 7.99, -15.759], [3.899, 10.194, -15.782], [0.265, 5.49, -14.812], [2.86, 3.222, -14.747], [5.386, 1.028, -14.788], [4.091, 7.641, -14.792], [1.518, 9.885, -14.814], [0.54, 2.922, -13.846], [4.32, 5.116, -13.753], [3.037, 0.665, -13.834], [1.695, 7.434, -13.866], [5.54, 9.597, -13.953], [1.928, 5.009, -12.972], [5.688, 7.273, -12.911], [3.17, 9.314, -13.088], [4.498, 2.589, -12.95], [0.639, 0.461, -13.039], [6.083, 4.108, -11.915], [3.194, -0.022, -10.915], [1.565, 2.63, -10.779], [1.769, 8.28, -10.892], [4.886, 8.242, -10.714], [3.299, 5.436, -10.763], [0.023, 10.961, -10.733], [4.591, 2.556, -10.569], [6.284, 3.509, -10.133], [3.3, 9.205, -10.1], [1.628, 0.849, -10.055], [0.133, 9.135, -10.077], [4.801, 6.416, -9.944], [3.081, 3.617, -10.006], [4.776, 0.752, -10.022], [1.791, 6.508, -10.003], [0.139, 6.004, -10.755], [3.234, 9.189, -8.145], [1.611, 0.886, -8.116], [3.149, 3.654, -8.073], [0.063, 9.163, -8.128], [4.791, 0.847, -8.09], [4.8, 6.416, -8.045], [1.66, 6.444, -8.084], [6.424, 5.498, -7.469], [4.776, 2.728, -7.487], [6.358, 3.672, -8.151], [0.024, 11.004, -7.459], [4.824, 8.274, -7.455], [3.191, -0.032, -7.443], [1.555, 2.73, -7.465], [1.65, 8.274, -7.444], [3.212, 5.484, -7.417], [0.02, 5.506, -5.515], [1.617, 8.279, -5.507], [0.012, -0.019, -5.516], [1.582, 2.744, -5.516], [3.199, 5.505, -5.486], [4.801, 8.281, -5.513], [3.194, -0.016, -5.507], [4.786, 2.745, -5.527], [4.8, 6.433, -4.865], [6.395, 9.192, -4.858], [4.792, 0.908, -4.868], [6.373, 3.67, -4.864], [1.604, 6.435, -4.858], [3.207, 9.194, -4.854], [1.6, 0.908, -4.861], [3.187, 3.658, -4.866], [4.783, 6.443, -2.917], [6.377, 9.204, -2.917], [4.783, 0.92, -2.917], [6.377, 3.682, -2.917], [1.594, 6.443, -2.917], [3.188, 9.204, -2.917], [1.594, 0.92, -2.917], [3.188, 3.682, -2.917], [0.0, 5.522, -2.277], [1.594, 8.284, -2.277], [0.0, 0.0, -2.277], [1.594, 2.761, -2.277], [3.188, 5.522, -2.277], [4.783, 8.284, -2.277], [3.188, 0.0, -2.277], [4.783, 2.761, -2.277], [0.0, 5.522, -0.32], [1.594, 8.284, -0.32], [0.0, 0.0, -0.32], [1.594, 2.761, -0.32], [3.188, 5.522, -0.32], [4.783, 8.284, -0.32], [3.188, 0.0, -0.32], [4.783, 2.761, -0.32], [4.783, 6.443, 0.32], [6.377, 9.204, 0.32], [4.783, 0.92, 0.32], [6.377, 3.682, 0.32], [1.594, 6.443, 0.32], [3.188, 9.204, 0.32], [1.594, 0.92, 0.32], [3.188, 3.682, 0.32], [4.783, 6.443, 2.277], [6.377, 9.204, 2.277], [4.783, 0.92, 2.277], [6.377, 3.682, 2.277], [1.594, 6.443, 2.277], [3.188, 9.204, 2.277], [1.594, 0.92, 2.277], [3.188, 3.682, 2.277], [0.0, 5.522, 2.917], [1.594, 8.284, 2.917], [0.0, 0.0, 2.917], [1.594, 2.761, 2.917], [3.188, 5.522, 2.917], [4.783, 8.284, 2.917], [3.188, 0.0, 2.917], [4.783, 2.761, 2.917], [0.003, 5.532, 4.879], [1.587, 8.271, 4.872], [-0.005, -0.003, 4.865], [1.603, 2.773, 4.857], [3.189, 5.538, 4.871], [4.773, 8.271, 4.866], [3.182, -0.01, 4.851], [4.785, 2.772, 4.863], [4.782, 6.44, 5.556], [6.364, 9.189, 5.501], [4.766, 0.923, 5.473], [6.388, 3.689, 5.504], [1.598, 6.439, 5.562], [3.18, 9.193, 5.512], [1.599, 0.928, 5.477], [3.193, 3.704, 5.505], [4.742, 0.913, 7.405], [1.614, 0.927, 7.411], [3.205, 3.735, 7.447], [6.338, 9.174, 7.443], [0.033, 3.693, 7.447], [3.166, 9.178, 7.461], [4.776, 6.44, 7.527], [1.603, 6.436, 7.538], [6.368, 0.006, 7.939], [4.794, 2.772, 8.008], [1.64, 2.774, 8.073], [3.167, 11.01, 8.083], [1.557, 8.293, 8.135], [-0.0, 5.509, 8.173], [4.748, 8.279, 8.178], [3.199, 5.532, 8.249], [6.344, 0.033, 9.824], [4.798, 2.764, 9.914], [1.731, 2.776, 10.015], [3.14, 10.948, 10.054], [1.506, 8.348, 10.083], [-0.005, 5.486, 10.137], [4.706, 8.283, 10.173], [3.254, 5.55, 10.286], [4.733, 0.896, 10.438], [1.57, 0.92, 10.538], [0.072, 3.581, 10.642], [6.268, 9.33, 10.647], [1.56, 6.499, 10.751], [3.316, 3.664, 10.811], [4.884, 6.475, 10.921], [3.08, 9.146, 10.88], [4.87, 1.07, 12.225], [1.08, 0.86, 12.281], [6.299, 2.974, 12.341], [6.254, 9.934, 12.379], [1.384, 6.747, 12.507], [3.764, 3.145, 12.647], [5.229, 6.55, 12.861], [2.934, 8.979, 12.897], [1.631, 4.576, 13.603], [0.604, 8.475, 14.114], [1.86, 2.19, 14.134], [4.392, 10.692, 14.125], [3.103, 6.455, 14.209], [5.608, 4.333, 14.176], [2.018, 10.561, 14.956], [5.851, 1.671, 14.959], [4.605, 8.324, 15.044], [3.37, 3.932, 15.17], [0.684, 6.185, 15.215], [2.237, 8.063, 16.038], [4.726, 5.864, 16.135], [3.512, 1.379, 15.963], [6.057, 10.232, 15.984], [0.906, 3.61, 16.106], [4.948, 3.306, 17.068], [1.122, 1.108, 17.009], [6.216, 7.751, 17.075], [2.378, 5.535, 17.095], [3.665, 9.944, 17.047], [0.014, 5.22, 18.068], [2.588, 3.0, 18.036], [1.298, 9.667, 17.997], [3.844, 7.451, 18.043], [5.138, 0.802, 17.998], [1.466, 7.112, 18.995], [4.021, 4.883, 19.015], [2.765, 0.468, 18.98], [5.302, 9.326, 18.978], [0.21, 2.668, 19.005], [4.223, 2.377, 20.003], [0.398, 0.181, 19.975], [5.47, 6.798, 19.973], [1.654, 4.576, 20.003], [2.928, 9.015, 19.957]]}}], "notes_on_the_results": {"notes": ["at electron barriers under 0.29 eV the Fermi level is inside r²SCAN's own conduction band, whose electrons may hold the barrier up", "the search could add or remove atoms at the chemical potentials given, as if from a reservoir, and the interface energy includes what that gained; had the two crystals been their only source, with pure elements left over, the same cells would give 2.38 J/m², or less if those elements reacted in turn"]}, "run_times": ["structure search with the learned potential PET-MAD (209 atoms): 633 s on 16 vCPUs (Intel Xeon).", "r²SCAN relaxation in our DFT code (209 atoms): 490 s on 16 vCPUs (Intel Xeon).", "r²SCAN single point in our DFT code (209 atoms): 735 s on 16 vCPUs (Intel Xeon)."]}